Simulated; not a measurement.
{"formula": "Fe2Co13", "space_group": "P-1", "property": "magnetic moments under pressure", "method": {"name": "r²SCAN, from cells of slightly less and more volume with the shape and atoms relaxed, at 0 K", "program": "dft", "known_error": "In our tests of r²SCAN on three strongly magnetic metals, the net moment's fall with pressure was within 12% of the measured one in two of them, but three times too small in YFe₂, and in 29 crystals whose d ln m/d ln V was 1 or more, another meta-GGA found no magnetic order in half, and typically differed by a factor of two in the rest."}, "notes": ["The remaining notes are on the crystal's structure and ground state.", "r²SCAN puts the magnetic metals Cr, Fe and Co too low in energy beside many of their compounds, so one that has been made can seem unstable, most of all where that element is among its competing phases.", "r²SCAN can give a metal moments that are too large, or that the real one lacks, and can choose the wrong order."], "structure": {"cell": {"a": 4.302, "b": 5.57, "c": 7.488, "alpha": 102.77, "beta": 106.33, "gamma": 97.58}, "sites": [["Fe", "2i", 0.4003, 0.7958, 0.5344], ["Co", "1a", 0, 0, 0], ["Co", "2i", 0.0092, 0.0028, 0.6702], ["Co", "2i", 0.1895, 0.3967, 0.2624], ["Co", "2i", 0.2018, 0.401, 0.9335], ["Co", "2i", 0.2051, 0.4005, 0.6035], ["Co", "2i", 0.3947, 0.7973, 0.1952], ["Co", "2i", 0.4043, 0.8002, 0.8699]], "relaxed_in": "r²SCAN", "starting_structure": "a calculated one from the Alexandria database"}, "values": {"log_moment_slope_with_log_volume": 0.44, "hydrostatic_bulk_modulus_GPa": 206}, "ground_state": {"method": "r²SCAN", "program": "dft", "energy_above_hull_meV_per_atom": 54, "magnetic_order": "ferromagnetic"}, "notes_on_the_results": {"notes": ["With 2% less and more volume (steps of 0.02 in ln V), and the shape and atoms relaxed, in the same magnetic order, the pressure changes by +4.32 and −3.91 GPa, which is a bulk modulus of 206 GPa. Each 1% of volume changes a by 0.30%, b by 0.32% and c by 0.35%, and the angles too.", "The integral of the spin density's size, which is 2.20 μB per atom, changes by −0.89% when squeezed and by +0.87% when stretched, so d ln m/d ln V is 0.44. The net moment changes by −0.221 and +0.216 μB per formula unit."]}, "run_times": {"this_property": ["r²SCAN relaxation in a fixed cell, 11 runs (15 atoms, 576 k-points, spin-polarised): from 96 s (2 steps) to 2.6 min (3 steps) on 16 vCPUs (AMD EPYC), summing to 23 min."]}}